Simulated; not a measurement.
{"formula": "Cd2ScNbO6", "space_group": "P2_1/c", "property": "spin–orbit splittings at the band edges", "method": {"name": "r²SCAN with spin–orbit coupling", "program": "dft", "known_error": "In our tests on 11 semiconductors with no atom heavier than tellurium, r²SCAN's split-off energies were typically 5% under the measured ones (in Carrier and Wei, arXiv:cond-mat/0403409), while its gaps are usually too narrow, and its spin splittings have had only one test against measurement (Sakano et al., arXiv:1205.3005)."}, "notes": ["The bands, and so the gap, were made self-consistent with spin–orbit coupling, with no atom moved.", "The crystal has an inversion, which with time reversal keeps every level twofold, so no band's spins are split.", "The remaining notes are on the crystal's structure and ground state.", "In a wide-gap oxide of Ti, V, Nb, Ta, Mo or W, the gap in r²SCAN is typically 0 to 15% below the measured edge of absorption, by our tests."], "structure": {"cell": {"a": 5.434, "b": 5.593, "c": 9.554, "beta": 124.52}, "sites": [["Cd", "4e", 0.2605, 0.0459, 0.7501], ["Sc", "2a", 0, 0, 0], ["Nb", "2d", 0.5, 0, 0.5], ["O", "4e", 0.1515, 0.044, 0.2572], ["O", "4e", 0.2541, 0.6893, 0.0536], ["O", "4e", 0.3746, 0.2031, 0.0588]], "relaxed_in": "r²SCAN", "starting_structure": "a calculated one from the Alexandria database"}, "values": {"r²SCAN_gap_without_the_coupling_eV": 3.3, "r²SCAN_gap_with_the_coupling_eV": 3.3, "valence_top_at": "Γ", "conduction_bottom_at": "Γ", "valence_spin_splitting_meV": 0, "valence_spin_splitting_coefficient_α_eV_Å": 0, "conduction_spin_splitting_meV": 0, "conduction_spin_splitting_coefficient_α_eV_Å": 0}, "ground_state": {"method": "r²SCAN", "program": "dft", "energy_above_hull_meV_per_atom": 5, "magnetic_order": "none"}, "notes_on_the_results": {"notes": ["Without the coupling, neither edge is a threefold level that lies clear of the other bands, so no split-off energy is given."]}, "run_times": {"this_property": ["r²SCAN+SOC single point with band energies (20 atoms, 36 k-points, with a search for the band edges over many further k-points): 24 s on 16 vCPUs (Intel Xeon)."]}}